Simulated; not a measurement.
{"material": "amorphous Mo₆₀W₄₀", "nominal_atomic_percent": {"Mo": 60.0, "W": 40.0}, "how_its_cells_were_made": "The learned potential PET-MAD-S 1.6 cooled 6 melts of about 100 atoms (starting temperature 2500 to 2600 K) at 20 to 180 K/ps, with its pressure corrected to DFT's, to 45% of their starting temperature, and then to 300 K in a few ps. VASP, in r²SCAN at one k-point, without spin, then relaxed each glass's atoms and volume at 0 K. So fast a quench leaves more disorder than a real glass has, and the composition may really crystallise or unmix.", "cell": "Number 1 of 4. One cell's values scatter about the glass's.", "atoms_in_the_cell": {"Mo": 60, "W": 40}, "structure": {"method": "A learned potential's quench, relaxed in r²SCAN by VASP.", "cubic_cell_side_angstrom": 11.745, "positions_angstrom": {"Mo": [[8.29, 4.48, 1.42], [3.09, 10.2, 5.99], [10.53, 3.35, 8.73], [1.08, 8.13, 2.08], [6.45, 0.31, 3.33], [3.69, 5.65, 8.26], [11.22, 7.28, 3.91], [7.18, 2.91, 7.22], [3.01, 4.0, 10.41], [11.48, 7.43, 11.26], [3.47, 2.27, 1.16], [9.72, 5.12, 10.86], [6.52, 7.38, 4.65], [9.17, 1.29, 8.22], [8.31, 2.49, 3.38], [5.6, 9.57, 7.29], [8.86, 11.24, 3.13], [3.04, 4.69, 5.86], [5.96, 5.18, 6.64], [5.81, 8.17, 11.73], [8.08, 1.58, 0.98], [4.53, 7.37, 6.42], [3.8, 8.72, 9.13], [1.63, 1.71, 8.81], [7.24, 9.18, 9.8], [2.85, 8.77, 11.7], [0.75, 3.17, 4.82], [7.07, 8.83, 2.63], [4.4, 6.19, 11.0], [7.7, 8.03, 6.99], [0.61, 10.3, 0.31], [10.56, 3.01, 1.46], [7.36, 11.33, 7.77], [9.15, 6.2, 5.85], [9.32, 8.83, 4.62], [11.14, 5.93, 8.43], [0.33, 8.9, 9.29], [3.8, 1.54, 10.4], [5.83, 3.53, 0.03], [1.87, 7.58, 7.19], [3.89, 4.76, 1.46], [1.22, 0.2, 4.74], [1.11, 1.51, 11.43], [5.84, 3.03, 2.53], [3.05, 3.05, 3.58], [1.27, 3.68, 1.53], [3.92, 11.64, 8.1], [8.42, 1.26, 5.58], [6.31, 5.98, 1.89], [9.64, 10.12, 8.31], [4.05, 7.5, 2.14], [10.3, 2.08, 10.89], [5.16, 10.64, 10.49], [1.81, 6.58, 9.67], [4.9, 9.66, 4.33], [2.46, 10.08, 2.91], [10.04, 8.91, 1.75], [1.02, 10.74, 7.46], [9.88, 9.67, 10.91], [2.67, 1.59, 6.22]], "W": [[10.49, 4.56, 3.68], [8.32, 5.17, 8.22], [3.86, 0.49, 3.69], [7.36, 10.3, 5.23], [10.37, 0.07, 0.9], [8.23, 0.06, 10.46], [10.97, 5.91, 1.45], [1.72, 5.56, 3.26], [7.64, 10.35, 0.75], [5.31, 2.84, 5.1], [3.03, 11.5, 0.7], [6.16, 1.38, 9.2], [1.04, 1.0, 2.24], [11.49, 1.38, 6.8], [0.41, 4.32, 10.67], [0.39, 5.86, 5.82], [5.46, 0.41, 6.0], [5.74, 4.21, 9.28], [10.12, 3.67, 6.18], [10.79, 8.19, 6.92], [1.88, 6.14, 0.51], [7.16, 5.81, 10.83], [4.67, 5.4, 4.03], [6.04, 7.06, 8.78], [11.44, 10.46, 3.17], [7.5, 4.67, 4.43], [9.2, 7.46, 9.25], [2.78, 7.54, 4.51], [4.2, 2.8, 7.73], [2.24, 10.91, 9.89], [0.75, 9.12, 5.18], [8.73, 6.64, 3.04], [11.26, 0.03, 9.59], [10.28, 10.97, 5.83], [5.66, 0.77, 0.63], [8.56, 7.47, 0.39], [8.01, 3.09, 10.23], [10.64, 1.45, 3.88], [4.97, 10.11, 1.66], [1.24, 4.02, 7.63]]}}, "density": {"method": "The volume that VASP's r²SCAN gave after the learned potential's quench.", "known_error": "Against 31 measured amorphous metals it was 3% high on average, and its root-mean-square error in a change was 9%.", "g_per_cm3": 13.4}, "resistivity": {"method": "Calculated by the Kubo–Greenwood formula, in r²SCAN without spin, by our plane-wave PAW DFT code, at 500 eV on a shifted 3×3×3 mesh. The formula's delta function is broadened to a half-width of 0.1 eV at 1/e of its height. The conductivity is averaged over the axes. The structure is VASP's relaxed one, with no thermal motion, so the temperature enters only by the Fermi function. Spin–orbit coupling, localisation beyond the cell, and a real sample's impurities, voids and surfaces are left out.", "known_error": "It narrowly missed our bar on 93 measured amorphous metals with under 40% of Mn, Fe and Co. It was about 10% low on average, and the root-mean-square error of the logarithm was 26% (32% among films), against 53% for one constant. By a split made afterwards, the 71 that are based on transition metals give 21% against 28%, with 83% of clearly different pairs in the right order, where our bar is 85%. All ten that measure over 300 µΩ cm came out at 0.4 to 0.7 of that. Only one of the 93 held nitrogen, and none was a boride or phosphide of an early transition metal.", "cautions": ["Some of these results are doubtful; see the notes after them."], "at_300_k_microohm_cm": 109.0, "at_other_broadenings_microohm_cm": {"0.05 eV": 110.0, "0.2 eV": 106.0, "0.4 eV": 106.0}, "notes_on_the_results": {"cautions": ["In this cell, Bragg reflections are stronger than in most of our glasses, and such partial order can lower the resistivity.", "Among the checked alloys that were calculated at 100 to 200 µΩ cm, one constant did as well as this method (22%), so a small difference from another such alloy may not be real."]}}, "density_of_states": {"method": "Our sums over the same levels, in r²SCAN without spin, by our plane-wave PAW DFT code, each broadened by exp(−x²/s²) with s = 0.15 eV, and counting both spins.", "known_error": "It wasn't checked against measurements. A measured Sommerfeld coefficient is larger than the bare one, by the electrons' coupling to vibrations and spins.", "at_the_fermi_level_per_ev_and_atom": 0.77}, "run_times": ["r²SCAN ground state and Kubo–Greenwood sums in our DFT code (100 atoms): 358 s on 16 vCPUs (AMD EPYC)."]}